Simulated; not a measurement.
{"formula": "SrCrO4", "space_group": "I4_1/amd", "property": "spin–orbit splittings at the band edges", "method": {"name": "r²SCAN with spin–orbit coupling", "program": "dft", "known_error": "In our tests on 11 semiconductors with no atom heavier than tellurium, r²SCAN's split-off energies were typically 5% under the measured ones (in Carrier and Wei, arXiv:cond-mat/0403409), while its gaps are usually too narrow, and its spin splittings have had only one test against measurement (Sakano et al., arXiv:1205.3005)."}, "notes": ["The bands, and so the gap, were made self-consistent with spin–orbit coupling, with no atom moved.", "The crystal has an inversion, which with time reversal keeps every level twofold, so no band's spins are split.", "The remaining notes are on the crystal's structure and ground state.", "In a chromate or an alkali metal's vanadate, the gap in r²SCAN can be too wide, as four were by 15 to 23% in our tests."], "values": {"r²SCAN_gap_without_the_coupling_eV": 2.76, "r²SCAN_gap_with_the_coupling_eV": 2.76, "valence_top_at": "Γ", "conduction_bottom_at": "Γ", "valence_spin_splitting_meV": 0, "valence_spin_splitting_coefficient_α_eV_Å": 0, "conduction_spin_splitting_meV": 0, "conduction_spin_splitting_coefficient_α_eV_Å": 0}, "measured": ["Measured on SrCrO4 (P21/c): band gap 2.44 eV (powder, UV-visible diffuse reflectance).", "Measured on SrCrO4 (monazite-type, P21/c): band gap 2.45 eV (optical absorption).", "Measured on SrCrO4 (P21/c): optical gap 2.45 eV (taken as an indirect gap, at an unstated temperature, by optical absorption, on a single crystal)."], "structure": {"origin_choice": 2, "cell": {"a": 7.533, "c": 6.523}, "sites": [["Sr", "4a", 0, 0.75, 0.125], ["Cr", "4b", 0, 0.25, 0.375], ["O", "16h", 0, 0.0768, 0.2225]], "relaxed_in": "r²SCAN", "starting_structure": "a calculated one from the Open Quantum Materials Database"}, "ground_state": {"method": "r²SCAN", "program": "dft", "energy_above_hull_meV_per_atom": 9, "magnetic_order": "none"}, "notes_on_the_results": {"notes": ["Without the coupling, neither edge is a threefold level that lies clear of the other bands, so no split-off energy is given.", "The remaining notes are on the crystal's structure and ground state.", "The crystal lies 9 meV per atom above another structure of this formula, a measured one (COD 9014695) in space group P2_1/c."]}, "run_times": {"this_property": ["r²SCAN+SOC single point with band energies (12 atoms, 45 k-points, with a search for the band edges over many further k-points): 9 s on 16 vCPUs (AMD EPYC)."]}}